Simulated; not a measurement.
{"title": "First ligand exchange, on GaAs(110), with one OH on each top Ga and one H on each top As: Hf(NMe₂)₄ binds at O–H and loses NMe₂ as HNMe₂", "sort": "first ligand exchange", "process": "Steps of this sort occur in a precursor's half-cycle of atomic layer deposition. These molecules and this surface are one of many combinations that were calculated for comparison, and need not be a working process.", "equation": "O–H* + Hf(NMe₂)₄ → O–Hf(NMe₂)₃* + HNMe₂", "notation": "A star marks what is bound to the surface. NMe₂ is dimethylamido.", "surface": "GaAs(110), with one OH on each top Ga and one H on each top As", "molecules": ["Hf(NMe₂)₄, tetrakis(dimethylamido)hafnium (TDMAH)", "HNMe₂, dimethylamine"], "series": [{"series": "on several surfaces: Hf(NMe₂)₄ binds at X–H and loses NMe₂ as HNMe₂", "what_changes": "the surface", "here": "GaAs(110), with one OH on each top Ga and one H on each top As"}, {"series": "on GaAs(110), with one OH on each top Ga and one H on each top As: M(NMe₂)₄ binds at O–H and loses NMe₂ as HNMe₂", "what_changes": "the central atom M", "here": "Hf"}, {"series": "on GaAs(110), with one OH on each top Ga and one H on each top As: HfL₄ binds at O–H and loses L as HL", "what_changes": "the ligand L", "here": "NMe₂"}], "method": {"slab": "The slab was cut from the bulk crystal, with 5 atomic layers and the same ending on its back. That and the lowest 2 atomic layers are held. The best arrangements from annealing with the learned potential PET-MAD-S were at most 0.01 eV lower in DFT. The cell has r²SCAN+rVV10's own lattice constants. For this record DFT relaxed all but the 42 held atoms of the slab's 96 (Ga₃₀As₃₀H₂₄O₁₂), in a periodic cell of 11.98 by 11.30 Å at 90° (1.35 nm²) that is 30 Å high.", "dft": "Plane-wave PAW DFT in our DFT code, with a cutoff of 540 eV (around which the plane waves fade out), a 2×2 mesh of k-points shifted from Γ by 0.5 and 0.5 of a step, Gaussian smearing of 0.01 eV and a dipole correction. Each gas is one molecule in a box, at the same cutoff. Structures were converged on r²SCAN+rVV10's own forces, to 0.03 eV/Å unless a doubt says otherwise, by our optimiser, in which a learned potential only chooses the next point. Each energy is then a single point with a search for lower electronic states, magnetic ones included. The values in HSE06-D3(BJ), rev-vdW-DF2, RPBE and ωB97M-V are such single points on r²SCAN+rVV10's structures, and not those methods' own minima or saddles. RPBE has no dispersion term, so can put a state that dispersion binds, as it does a large adsorbed molecule, far too high.", "search": "Paths were searched with the potential PET-MAD (PET-MAD-S 1.6, learned from r²SCAN without spin), with D3(BJ) added. From 4 choices of reacting atoms it relaxed 208 poses with the bonds half made, tried to climb from 32 of them to saddles, and drove the bonds from 20 other starts, and found 48 paths, repeats included. The choices were of these sorts: at an OH bonded to one Ga, with that group's own hydrogen; at an OH bonded to one Ga, with that group's own hydrogen, from a start that also touches an OH bonded to one Ga. A second learned potential made 173 further searches for saddles and relaxed 200 poses of the adsorbed gas. The path that is given began as the second potential's proposal. 7 of the lowest paths were then tried in DFT. The record gives one that runs downhill from the gas if there is one, and otherwise the lowest, preferring those without side reactions. Each saddle has a negative curvature in DFT, and was followed down on both sides. A lower path, or another reaction altogether, may exist. Any barrier between the gas and the path's start wasn't searched for in DFT.", "zero_point_terms": "They are harmonic, from the vibrations of 16 atoms at and around the reacting bonds, with all the others held. Each is for r²SCAN+rVV10's own states, and needn't suit a method whose value is between others. None is given for a value whose free molecule isn't wholly among those atoms.", "warnings": "The optimiser's points go through the program's interface for dynamics, which can warn of a trajectory's energy whenever the search jumps to an unrelated structure. A real change of electronic state at a given structure shows against its single point, and is then listed as a doubt."}, "known_errors": ["This sort of step missed our check against measurements. Against 4 measured apparent activation energies, of silanes with silica's OH and of water with Al–CH₃, with zero-point terms added, r²SCAN+rVV10 was off by 0.27 eV on average (31% of their mean size), and too low in 2. On the same structures the error was 0.26 eV (30%) in HSE06-D3(BJ), 0.28 eV (33%) in rev-vdW-DF2, 0.48 eV (56%) in RPBE. Of 5 differences over 0.3 eV between those cases, r²SCAN+rVV10 had the right sign in 3, and was off by 0.45 eV (55%) on average. One reference was measured in supercritical CO₂, and one is our slope through two measured rates. No barrier of a metal precursor, or on a nitride, was checked. As a rough test of energies, one molecule's ligand exchanges in r²SCAN+rVV10 released this share of a whole cycle's measured heat, which includes the film's condensation: 72% for Al₂O₃.", "In 97 random steps of this kind, searched with one potential, a second search with twice the tries found a path more than 0.1 eV lower, or one with no barrier, in 16, where barriers averaged 0.9 eV. Three slower ones hadn't ended, and neither search can find a mechanism that wasn't among its routes.", "On our structures, mostly of non-metals, VASP's single points repeated 133 of r²SCAN+rVV10's barriers to 0.008 eV on average (1% of their mean size), and 159 reaction energies to 0.012 eV (1%). A finer k-mesh moved such values by under 0.01 eV on average (under 1%), and by 0.17 eV at most.", "Energies are electronic ones, extrapolated to no smearing, with no zero-point, thermal or entropy terms and no spin–orbit coupling. They hold for this slab and coverage, and the slab's size wasn't varied for this case."], "doubts": ["Some of these results are doubtful; see the notes after them."], "reacting_bonds": {"site_and_mechanism": "at an OH bonded to one Ga, with that group's own hydrogen", "bonds_to_form": ["H62–N108", "Hf97–O61"], "bonds_to_break": ["O61–H62"], "bonds_free_to_break_or_stay": ["Hf97–N108"]}, "outcome": "One saddle was found on the path. The path's largest rise is from the path's end to the products apart.", "values": [{"quantity": "barrier", "definition": "The energy of the saddle less that of the adsorbed complex. The path itself starts 0.05 eV above the latter, and no barrier between those two was calculated.", "eV": {"r²SCAN+rVV10": 0.05, "HSE06-D3(BJ)": 0.04, "rev-vdW-DF2": 0.01, "RPBE": 0.04, "ωB97M-V": 0.05}, "agreement": "The slab's 4 methods with dispersion span 0.04 eV.", "zero_point_term_to_add_eV": {"r²SCAN+rVV10": -0.06}}, {"quantity": "saddle's energy from the gas", "definition": "The energy of the saddle less that of the reactants apart. It's negative where the saddle lies below the gas's level.", "eV": {"r²SCAN+rVV10": -1.23, "HSE06-D3(BJ)": -1.26, "rev-vdW-DF2": -1.05, "RPBE": 0.88, "ωB97M-V": -1.17}, "agreement": "The slab's 4 methods with dispersion agree on the sign, and span 0.21 eV, or 17% of r²SCAN+rVV10's value. RPBE, without dispersion, has the opposite sign to r²SCAN+rVV10."}, {"quantity": "reverse barrier", "definition": "The energy of the saddle less that of the path's end.", "eV": {"r²SCAN+rVV10": 0.84, "HSE06-D3(BJ)": 0.8, "rev-vdW-DF2": 0.76, "RPBE": 0.78, "ωB97M-V": 0.96}, "agreement": "The slab's 4 methods with dispersion span 0.20 eV, or 24% of r²SCAN+rVV10's value.", "zero_point_term_to_add_eV": {"r²SCAN+rVV10": -0.16}}, {"quantity": "largest rise", "definition": "Each method's own largest rise from one state to a later one, between the reactants and the products, among the states that it calculated. In r²SCAN+rVV10 it's from the path's end to the products apart.", "eV": {"r²SCAN+rVV10": 0.69, "HSE06-D3(BJ)": 0.57, "rev-vdW-DF2": 0.59, "RPBE": 0.88, "ωB97M-V": 0.72}, "agreement": "The slab's 4 methods with dispersion span 0.15 eV, or 22% of r²SCAN+rVV10's value.", "zero_point_term_to_add_eV": {"r²SCAN+rVV10": -0.09}}, {"quantity": "adsorption energy", "definition": "The energy of the adsorbed complex less that of the reactants apart. It's negative where the gas binds, before it reacts. Only places near the reacting sites were searched.", "eV": {"r²SCAN+rVV10": -1.28, "HSE06-D3(BJ)": -1.3, "rev-vdW-DF2": -1.06, "RPBE": 0.85, "ωB97M-V": -1.23}, "agreement": "The slab's 4 methods with dispersion agree on the sign, and span 0.24 eV, or 19% of r²SCAN+rVV10's value. RPBE, without dispersion, has the opposite sign to r²SCAN+rVV10."}, {"quantity": "reaction energy", "definition": "The energy of the products apart less that of the reactants apart. It's negative where the step releases energy. The surface after was relaxed from this path's end, and may not be in its lowest form.", "eV": {"r²SCAN+rVV10": -1.38, "HSE06-D3(BJ)": -1.49, "rev-vdW-DF2": -1.22, "RPBE": -0.2, "ωB97M-V": -1.42}, "agreement": "The slab's 4 methods with dispersion agree on the sign, and span 0.27 eV, or 20% of r²SCAN+rVV10's value. RPBE, without dispersion, has the same sign as r²SCAN+rVV10."}, {"quantity": "reaction energy before anything leaves", "definition": "The energy of the path's end less that of the reactants apart.", "eV": {"r²SCAN+rVV10": -2.07, "HSE06-D3(BJ)": -2.06, "rev-vdW-DF2": -1.81, "RPBE": 0.1, "ωB97M-V": -2.14}, "agreement": "The slab's 4 methods with dispersion agree on the sign, and span 0.33 eV, or 16% of r²SCAN+rVV10's value. RPBE, without dispersion, has the opposite sign to r²SCAN+rVV10."}, {"quantity": "desorption energy of what leaves", "definition": "The energy of the products apart less that of the path's end. It includes the surface's relaxation afterwards, and no barrier to it was searched for.", "eV": {"r²SCAN+rVV10": 0.69, "HSE06-D3(BJ)": 0.57, "rev-vdW-DF2": 0.59, "RPBE": -0.3, "ωB97M-V": 0.72}, "agreement": "The slab's 4 methods with dispersion agree on the sign, and span 0.15 eV, or 22% of r²SCAN+rVV10's value. RPBE, without dispersion, has the opposite sign to r²SCAN+rVV10.", "zero_point_term_to_add_eV": {"r²SCAN+rVV10": -0.09}}], "rate_constants": {"about": "log₁₀ of rates in s⁻¹ over one saddle at one site, by harmonic transition-state theory. Each takes its method's energies, and r²SCAN+rVV10's quantum vibrations of the atoms that the zero-point terms cover, with those under 50 cm⁻¹ raised to that. The spread is that of the methods with dispersion. It isn't the whole error, since tunnelling, other paths, anharmonic motion and the other atoms' entropy are left out. None is given where a barrier is too low for the theory, or from a molecule that the method binds by under 3kT. They haven't been checked against measurements, and aren't rates of growth or etching.", "tables": [{"of": "Backwards from the path's end over the saddle. The molecule can desorb instead, so this doesn't rank gases by how readily they react.", "rates": [{"celsius": 100, "log10_per_second": {"r²SCAN+rVV10": 3.5, "HSE06-D3(BJ)": 4.0, "rev-vdW-DF2": 4.5, "RPBE": null, "ωB97M-V": 1.8}, "spread_in_decades": 2.7}, {"celsius": 200, "log10_per_second": {"r²SCAN+rVV10": 5.4, "HSE06-D3(BJ)": 5.8, "rev-vdW-DF2": 6.3, "RPBE": null, "ωB97M-V": 4.1}, "spread_in_decades": 2.2}, {"celsius": 300, "log10_per_second": {"r²SCAN+rVV10": 6.7, "HSE06-D3(BJ)": 7.1, "rev-vdW-DF2": 7.4, "RPBE": null, "ωB97M-V": 5.7}, "spread_in_decades": 1.7}, {"celsius": 400, "log10_per_second": {"r²SCAN+rVV10": 7.7, "HSE06-D3(BJ)": 7.9, "rev-vdW-DF2": 8.3, "RPBE": null, "ωB97M-V": 6.7}, "spread_in_decades": 1.6}]}]}, "states": {"about": "All of these are r²SCAN+rVV10's, unless a key names another method. An atom's number is its place in the cell, and a bonded neighbour is any atom within about 1.3 times the sum of the covalent radii, which at a saddle can be a mere contact. Energies count from the surface before the step, with any arriving gas far away. An imaginary wavenumber is from DFT's curvature along a direction that the optimiser's model gave, so its size is a lower limit. Stiff vibrations are the harmonic ones above 1300 cm⁻¹, of the atoms around the reacting bonds alone. A slab's gap and edges are those of the whole thin slab at its k-points, surface states and underside included, so they aren't the material's own. Those points omit Γ, so they can overstate even the slab's gap, and serve only to compare states. Where a molecule has no bound empty level, its LUMO is a state of its box. The dipole is the whole cell's, and is positive where its positive end is on top.", "in_order": [{"state": "the surface before the step", "is": "a minimum", "lengths_Å": {"O61–H62": 0.96}, "stiff_vibrations_per_cm": [3815], "bonded_neighbours_Å": {"O61": "H62 0.96, Ga49 1.81", "H62": "O61 0.96"}, "bader_charges_e": {"O61": -1.22, "H62": 0.57}, "gap_eV": {"r²SCAN+rVV10": 2.64, "HSE06-D3(BJ)": 3.11}, "band_edges_from_the_vacuum_eV": {"r²SCAN+rVV10": {"highest_filled": -5.56, "lowest_empty": -2.92}, "HSE06-D3(BJ)": {"highest_filled": -5.82, "lowest_empty": -2.71}}, "dipole_e_Å": 0.0}, {"state": "the arriving gas", "is": "a molecule of HfC₈H₂₄N₄", "lengths_Å": {"Hf97–N108": 2.04}, "bonded_neighbours_Å": {"Hf97": "N99 2.03, N117 2.03, N126 2.04, N108 2.04", "N108": "C107 1.44, C109 1.45, Hf97 2.04"}, "bader_charges_e": {"Hf97": 2.4, "N108": -1.27}, "homo_lumo_gap_eV": {"r²SCAN+rVV10": 4.44, "HSE06-D3(BJ)": 4.79}}, {"state": "the adsorbed complex", "is": "a minimum off the path, the lowest that was found with the gas whole, which may lie at another site", "energy_eV": -1.28, "lengths_Å": {"Hf97–N108": 2.05, "Hf97–O61": 2.38, "Hf97–H62": 2.43}, "bonded_neighbours_Å": {"O61": "H62 0.99, Ga49 1.85, Hf97 2.38", "H62": "O61 0.99", "Hf97": "N108 2.05, N126 2.06, N117 2.08, N99 2.10, O61 2.38", "N108": "C109 1.44, C107 1.45, Hf97 2.05"}, "bader_charges_e": {"O61": -1.3, "H62": 0.59, "Hf97": 2.46, "N108": -1.24, "sum over the atoms from the gas": 0.12}, "gap_eV": {"r²SCAN+rVV10": 1.72, "HSE06-D3(BJ)": 2.48}, "dipole_e_Å": 0.08}, {"state": "the path's start", "is": "a minimum", "energy_eV": -1.23, "lengths_Å": {"H62–N108": 1.7, "Hf97–O61": 2.32, "O61–H62": 1.02, "Hf97–N108": 2.17}}, {"state": "the saddle", "is": "a saddle", "energy_eV": -1.23, "lengths_Å": {"H62–N108": 1.52, "Hf97–O61": 2.29, "O61–H62": 1.07, "Hf97–N108": 2.2}, "angles_deg": {"O61–H62–N108": 140, "Hf97–N108–H62": 75, "H62–O61–Hf97": 79, "N108–Hf97–O61": 66}, "imaginary_wavenumber_per_cm": 174, "bonded_neighbours_Å": {"O61": "H62 1.07, Ga49 1.82, Hf97 2.29", "H62": "O61 1.07, Hf97 2.33", "Hf97": "N126 2.04, N99 2.05, N117 2.07, N108 2.20, O61 2.29, H62 2.33", "N108": "C107 1.45, C109 1.46, Hf97 2.20"}, "bader_charges_e": {"O61": -1.32, "H62": 0.59, "Hf97": 2.45, "N108": -1.24}, "gap_eV": {"r²SCAN+rVV10": 1.74, "HSE06-D3(BJ)": 2.51}, "dipole_e_Å": 0.05}, {"state": "the path's end", "is": "a minimum", "energy_eV": -2.07, "lengths_Å": {"H62–N108": 1.02, "Hf97–O61": 2.06, "O61–H62": 2.38, "Hf97–N108": 2.35}, "bonded_neighbours_Å": {"O61": "Ga49 1.77, Hf97 2.06", "H62": "N108 1.02", "Hf97": "N126 2.03, N117 2.07, N99 2.11, N108 2.35, O61 2.06", "N108": "H62 1.02, C109 1.47, C107 1.47, Hf97 2.35"}, "bader_charges_e": {"O61": -1.31, "H62": 0.42, "Hf97": 2.49, "N108": -1.12}, "gap_eV": {"r²SCAN+rVV10": 1.63, "HSE06-D3(BJ)": 2.41}, "dipole_e_Å": 0.14}, {"state": "the surface after the step", "is": "a minimum", "lengths_Å": {"Hf97–O61": 1.95}, "bonded_neighbours_Å": {"O61": "Ga49 1.80, Hf97 1.95", "Hf97": "O61 1.95, N99 2.03, N126 2.03, N117 2.07, C127 2.86"}, "bader_charges_e": {"O61": -1.29, "Hf97": 2.45}, "gap_eV": {"r²SCAN+rVV10": 2.13, "HSE06-D3(BJ)": 2.95}, "band_edges_from_the_vacuum_eV": {"r²SCAN+rVV10": {"highest_filled": -4.79, "lowest_empty": -2.66}, "HSE06-D3(BJ)": {"highest_filled": -5.41, "lowest_empty": -2.46}}, "dipole_e_Å": 0.2}, {"state": "the leaving gas", "is": "a molecule of C₂H₇N", "lengths_Å": {"H62–N108": 1.01}, "bonded_neighbours_Å": {"H62": "N108 1.01", "N108": "H62 1.01, C107 1.45, C109 1.45"}, "bader_charges_e": {"H62": 0.34, "N108": -1.03}, "homo_lumo_gap_eV": {"r²SCAN+rVV10": 5.14, "HSE06-D3(BJ)": 5.59}}]}, "structures": {"about": "Positions in Å of the reacting groups and the atoms that hold them, with the vacuum along +z. The slab is periodic in its plane, so two bonded atoms may be printed a cell apart. The minima and saddles are r²SCAN+rVV10's.", "the path's start": "Ga49 3.95 11.23 16.06; O61 3.70 10.10 17.49; H62 4.44 9.49 17.86; Hf97 3.01 10.08 19.69; C98 3.67 11.16 22.60; N99 3.17 10.11 21.74; C100 2.99 8.88 22.47; H101 2.97 11.35 23.44; H102 4.64 10.89 23.06; H103 3.80 12.09 22.05; H104 3.93 8.51 22.91; H105 2.61 8.09 21.82; H106 2.27 9.00 23.29; C107 4.74 7.42 19.63; N108 4.77 8.85 19.40; C109 5.96 9.43 20.02; H110 4.66 7.16 20.70; H111 3.91 6.94 19.11; H112 5.66 6.94 19.26; H113 5.98 10.52 19.90; H114 6.88 9.05 19.56; H115 6.00 9.22 21.10; C116 0.98 7.73 19.40; N117 1.15 9.15 19.63; C118 0.08 9.63 20.49; H119 1.84 7.28 18.91; H120 0.10 7.52 18.76; H121 0.82 7.19 20.34; H122 -0.90 9.50 20.03; H123 0.08 9.09 21.45; H124 0.20 10.69 20.71; C125 1.91 12.99 20.01; N126 2.97 12.12 19.54; C127 4.17 12.87 19.28; H128 0.98 12.45 20.14; H129 2.16 13.47 20.97; H130 1.72 13.81 19.29; H131 4.98 12.21 18.94; H132 4.02 13.65 18.51; H133 4.54 13.39 20.18", "the saddle": "Ga49 3.95 11.22 16.09; O61 3.72 10.11 17.53; H62 4.48 9.53 18.02; Hf97 2.98 10.17 19.69; C98 3.69 11.24 22.59; N99 3.17 10.20 21.74; C100 3.01 8.96 22.48; H101 3.02 11.44 23.44; H102 4.67 10.98 23.02; H103 3.80 12.17 22.03; H104 3.97 8.60 22.89; H105 2.61 8.17 21.84; H106 2.33 9.09 23.33; C107 4.79 7.54 19.60; N108 4.80 8.98 19.41; C109 5.97 9.56 20.06; H110 4.64 7.26 20.66; H111 4.00 7.06 19.01; H112 5.74 7.09 19.28; H113 5.97 10.65 19.95; H114 6.90 9.21 19.61; H115 5.98 9.34 21.14; C116 1.01 7.77 19.43; N117 1.16 9.20 19.64; C118 0.07 9.67 20.50; H119 1.90 7.34 18.95; H120 0.15 7.54 18.79; H121 0.87 7.23 20.38; H122 -0.91 9.49 20.03; H123 0.08 9.16 21.47; H124 0.16 10.74 20.69; C125 1.88 13.08 20.02; N126 2.92 12.20 19.55; C127 4.13 12.94 19.25; H128 0.96 12.53 20.22; H129 2.17 13.60 20.95; H130 1.65 13.87 19.28; H131 4.92 12.27 18.91; H132 3.97 13.70 18.47; H133 4.51 13.48 20.14", "the path's end": "Ga49 3.94 11.15 16.16; O61 3.88 10.09 17.58; H62 5.97 9.78 18.68; Hf97 3.36 10.36 19.56; C98 3.96 11.43 22.49; N99 3.54 10.33 21.66; C100 3.40 9.14 22.47; H101 3.24 11.62 23.30; H102 4.93 11.25 22.99; H103 4.06 12.35 21.91; H104 4.36 8.81 22.92; H105 3.02 8.30 21.88; H106 2.71 9.29 23.31; C107 5.44 8.11 19.72; N108 5.57 9.58 19.61; C109 6.51 10.09 20.61; H110 5.05 7.86 20.70; H111 4.77 7.74 18.95; H112 6.41 7.61 19.60; H113 6.59 11.18 20.52; H114 7.50 9.66 20.48; H115 6.13 9.86 21.60; C116 1.58 7.73 19.42; N117 1.68 9.16 19.63; C118 0.63 9.60 20.54; H119 2.44 7.34 18.87; H120 0.68 7.44 18.86; H121 1.54 7.19 20.38; H122 -0.37 9.46 20.10; H123 0.66 9.04 21.49; H124 0.74 10.65 20.79; C125 1.87 13.19 19.91; N126 2.97 12.35 19.49; C127 4.18 13.11 19.27; H128 0.94 12.62 19.96; H129 2.06 13.63 20.90; H130 1.71 14.02 19.21; H131 5.02 12.44 19.03; H132 4.09 13.83 18.44; H133 4.48 13.68 20.16"}, "notes_on_the_results": {"doubts": ["Another proposed path, which might be lower, came to nothing in DFT. It reacted in another way first.", "One of the potential's lowest adsorbed complexes reacted as DFT relaxed it, by this step or another, so there may be a way with no barrier, or a deeper well before the saddle."]}, "run_times": ["search for the step's paths with the learned potential PET-MAD and D3(BJ) (133 atoms): 4,442 s on 16 vCPUs (AMD EPYC).", "first guesses at the step's saddles with the learned potential PET-MAD and D3(BJ) (133 atoms): 706 s on 16 vCPUs (AMD EPYC).", "searches for saddles and their ends with a learned potential, and not DFT, 3 runs (133 atoms): 35 to 231 s each on one shared H100.", "turning groups about their bonds, with no energies: 3 s on 4 vCPUs (AMD EPYC).", "relaxations with a learned potential, and not DFT, 2 runs (123 to 133 atoms): 42 to 61 s each on one shared H100.", "checks of the proposed structures with the learned potential PET-MAD and D3(BJ), 2 runs (133 atoms): 81 to 309 s each on 8 vCPUs (Intel Xeon).", "r²SCAN+rVV10 relaxation in our DFT code, with the learned potential PET-MAD choosing the steps, 11 runs (96 to 133 atoms): 51 to 1,038 s each on 16 vCPUs (AMD EPYC, Intel Xeon).", "r²SCAN+rVV10 single point in our DFT code, with a search for lower electronic states, 14 runs (96 to 133 atoms): 150 to 720 s each on 16 vCPUs (AMD EPYC, Intel Xeon).", "r²SCAN+rVV10 relaxation of a molecule in our DFT code, with the learned potential PET-MAD choosing the steps (37 atoms): 97 s on 16 vCPUs (AMD EPYC).", "r²SCAN+rVV10 single point of a molecule in our DFT code, with a search for lower electronic states (37 atoms): 53 s on 16 vCPUs (AMD EPYC).", "r²SCAN+rVV10 search for saddles and their ends in our DFT code, with the learned potential PET-MAD choosing the steps (133 atoms): 8,596 s on 16 vCPUs (AMD EPYC).", "search for the lowest product with the learned potential PET-MAD and D3(BJ) (133 atoms): 1,031 s on 16 vCPUs (AMD EPYC).", "r²SCAN+rVV10 relaxation of a molecule in our DFT code, with the learned potential PET-MAD choosing the steps, 2 runs (10 atoms): 20 to 21 s each on 8 vCPUs (AMD EPYC).", "r²SCAN+rVV10 single point of a molecule in our DFT code, with a search for lower electronic states, 2 runs (10 atoms): 19 to 38 s each on 8 vCPUs (AMD EPYC).", "rev-vdW-DF2 single point of a molecule in our DFT code, with a search for lower electronic states (37 atoms): 39 s on 16 vCPUs (AMD EPYC).", "RPBE single point of a molecule in our DFT code, with a search for lower electronic states (37 atoms): 22 s on 16 vCPUs (AMD EPYC).", "HSE06-D3(BJ) single point of a molecule in our DFT code, with a search for lower electronic states (37 atoms): 14 s on one H200.", "ωB97M-V single point of a molecule in our DFT code, with a search for lower electronic states (37 atoms): 29 s on one H200.", "rev-vdW-DF2 single point of a molecule in our DFT code, with a search for lower electronic states (10 atoms): 21 s on 8 vCPUs (Intel Xeon).", "RPBE single point of a molecule in our DFT code, with a search for lower electronic states (10 atoms): 13 s on 8 vCPUs (Intel Xeon).", "HSE06-D3(BJ) single point of a molecule in our DFT code, with a search for lower electronic states (10 atoms): 35 s on 8 vCPUs (AMD EPYC).", "ωB97M-V single point of a molecule in our DFT code, with a search for lower electronic states (10 atoms): 110 s on 8 vCPUs (Intel Xeon).", "rev-vdW-DF2 single point in our DFT code, with a search for lower electronic states (96 atoms): 81 s on 16 vCPUs (AMD EPYC).", "RPBE single point in our DFT code, with a search for lower electronic states (96 atoms): 101 s on 16 vCPUs (AMD EPYC).", "HSE06-D3(BJ) single point in our DFT code, with a search for lower electronic states (96 atoms): 31 s on one H200.", "ωB97M-V single point in our DFT code, with a search for lower electronic states (96 atoms): 87 s on one H200.", "rev-vdW-DF2 single points on 4 structures in our DFT code, with a search for lower electronic states (133 atoms): 938 s on 16 vCPUs (AMD EPYC).", "RPBE single points on 4 structures in our DFT code, with a search for lower electronic states (133 atoms): 657 s on 16 vCPUs (AMD EPYC).", "HSE06-D3(BJ) single points on 4 structures in our DFT code, with a search for lower electronic states (133 atoms): 108 s on one H200.", "ωB97M-V single points on 4 structures in our DFT code, with a search for lower electronic states (133 atoms): 378 s on one H200.", "r²SCAN+rVV10 force constants by finite differences in our DFT code, 6 runs (37 to 133 atoms): 323 to 4,648 s each on 16 vCPUs (AMD EPYC, Intel Xeon).", "r²SCAN+rVV10 force constants by finite differences in our DFT code (10 atoms): 324 s on 8 vCPUs (AMD EPYC)."]}